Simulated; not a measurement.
{"formula": "TiRh3Ga2", "space_group": "Cmmm", "property": "relaxed structure and formation energy", "method": {"name": "r²SCAN", "program": "dft", "known_error": "On alloys and other crystals with few anions or none in our tests, it missed measured formation enthalpies by 0.05 eV per atom and volumes by 1.5% on average. Its competing phases and elements may have used any of our builds. Put on one zero, their energies agreed within 0.13 meV per atom in nine of ten, but about one magnetic run in fifty ended in another state."}, "notes": ["A learned potential took the relaxation's first steps, and DFT finished it. No distortion of lower symmetry was looked for, except any that an order of spins or orbitals brings, so the crystal may be unstable against one.", "The hull is built from a list of measured and predicted phases of these elements, in the same method. Most of those were relaxed by a learned potential and then loosely by DFT, which in a few left the potential's cell as it was.", "In our tests the cohesive energies of 22 transition metals missed by 0.4 eV per atom on average, and a compound carries its elements' errors in proportion.", "The states at the Fermi level are averaged over about 0.1 eV.", "A label such as Rh1 counts that element's sites, in the structure's order.", "The formation energy is relative to ω-Ti (lower in r²SCAN than its usual form), fcc Rh and α-Ga.", "Our list of phases has no other structure of this formula, so none was compared."], "structure": {"cell": {"a": 4.161, "b": 12.455, "c": 6.451}, "sites": [["Ti", "4i", 0, 0.1597, 0], ["Rh", "4k", 0, 0, 0.2608], ["Rh", "8n", 0, 0.3331, 0.2485], ["Ga", "2b", 0.5, 0, 0], ["Ga", "2c", 0.5, 0, 0.5], ["Ga", "4j", 0, 0.1708, 0.5]], "relaxed_in": "r²SCAN", "before_relaxation": {"source": "a calculated one from the Alexandria database", "space_group": "Cmmm", "cell": {"a": 4.214, "b": 12.61, "c": 6.467}, "sites": [["Ti", "4i", 0, 0.1602, 0], ["Rh", "4k", 0, 0, 0.2601], ["Rh", "8n", 0, 0.3326, 0.2474], ["Ga", "2b", 0.5, 0, 0], ["Ga", "2c", 0.5, 0, 0.5], ["Ga", "4j", 0, 0.1703, 0.5]]}}, "values": {"formation_energy_eV_per_atom": -0.826, "energy_above_hull_meV_per_atom": 51, "cohesive_energy_eV_per_atom": 5.27, "band_gap_eV": 0.0, "states_at_fermi_level_per_eV_per_atom": 0.42, "unenhanced_sommerfeld_coefficient_mJ_per_K2_per_mol_of_atoms": 1.0, "density_g_per_cm3": 9.85, "volume_Å3_per_atom": 13.93, "magnetic_order": "none", "dimensions_of_bonding": 3, "is_polar": false, "nearest_neighbours_Å": {"Rh–Ga": 2.59, "Ti–Rh": 2.6}, "neighbours": {"Ti": "8 Rh (2 at 2.60, 4 at 2.63 and 2 at 2.69 Å), 2 Ga at 2.88 Å and 2 Ti at 3.06 Å", "Rh1": "6 Ga (2 at 2.59, 2 at 2.63 and 2 at 2.68 Å), 2 Ti at 2.60 Å and 5 Rh (4 at 2.94 and 1 at 3.09 Å)", "Rh2": "5 Ga (1 at 2.59, 1 at 2.63 and 3 at 2.64 Å), 3 Ti (2 at 2.63 and 1 at 2.69 Å) and 4 Rh (2 at 2.93 and 2 at 2.94 Å)", "Ga1": "8 Rh (4 at 2.63 and 4 at 2.68 Å) and 4 Ti at 2.88 Å", "Ga2": "8 Rh (4 at 2.59 and 4 at 2.64 Å) and 4 Ga at 2.98 Å", "Ga3": "8 Rh (2 at 2.59, 2 at 2.63 and 4 at 2.64 Å) and 4 Ga (2 at 2.87 and 2 at 2.98 Å)"}, "lowest_mixture_of_other_formulas": [{"formula": "Rh2TiGa", "space_group": "I4/mmm", "share_of_atoms": 0.667, "formation_energy_eV_per_atom": -0.951, "structure_is_from": "OQMD"}, {"formula": "RhGa", "space_group": "Pm-3m", "share_of_atoms": 0.333, "formation_energy_eV_per_atom": -0.727, "structure_is_from": "the Materials Project"}], "energy_above_that_mixture_meV_per_atom": 51}, "notes_on_the_results": {"notes": ["No lower state came from starting with parallel or opposed spins."]}, "run_times": {"relaxation_and_ground_state": ["The learned potential PET-MAD, first guess at the structure, which DFT may not use (12 atoms): 11 s on 4 vCPUs (AMD EPYC).", "r²SCAN single point, 7 runs (12 atoms): from 9 s (192 k-points, light settings) to 22 s (192 k-points, spin-polarised, light settings) on 4 vCPUs (AMD EPYC), summing to 1.8 min.", "r²SCAN single point, 4 runs (24 atoms, 96 k-points, spin-polarised, light settings): 16 to 20 s each on 16 vCPUs, summing to 72 s.", "r²SCAN relaxation (12 atoms, 216 k-points, 7 steps): 11 s on 16 vCPUs (AMD EPYC).", "r²SCAN single point with band energies (12 atoms, 300 k-points, bands at 220 k-points): 14 s on 16 vCPUs (AMD EPYC).", "Together these used 34 vCPU-minutes."]}}